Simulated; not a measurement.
{"step": "MoH2Cp2* + O* → MoH2(cyclo[CCHCHCHCH])(Cp)* + OH*", "abbreviations": {"Cp": "cyclopentadienyl, C5H5"}, "face": "Mo(111)", "about": "Part of a network of reactions for the thermal atomic layer deposition of Mo on itself. The slab was cut from the crystal at rev-vdW-DF2's lattice (a = 3.149 Å), and is 9.7 Å thick, with its lowest 50% of atoms held. In rev-vdW-DF2 its surface energy is 8% above that of the lowest face that was tried, (110). In rev-vdW-DF2's tests of this slab with Cl, CO and an adatom, a finer k-mesh than the energies' moved an energy of adsorption by up to 0.03 eV (1.5%), a wider cell (where the site was the same) by 0.010 eV (0.6%), and more held layers by 0.06 eV (3.7%), where the percentages are of those energies' mean size.", "method": "Plane-wave PAW DFT in our DFT code. rev-vdW-DF2 made the structures and vibrations, from starts that learned potentials proposed, and r²SCAN+rVV10, optB88-vdW and RPBE are single points on those structures. optB88-vdW is close kin to rev-vdW-DF2, so their agreement shows little, and RPBE has no dispersion, so it binds large fragments too weakly. A star marks what is adsorbed. Each fragment is alone in its cell on a clean face, where a film that grows is crowded and rough. Energies are electronic, with no zero-point energy unless they say so. The slab is Mo108, with its lowest 54 atoms held, in a cell of 1.55 nm² by 27.5 Å, with a dipole correction. Its k-mesh is 2×2 shifted for structures and 2×2 shifted for energies, which are extrapolated from a Gaussian smearing of 0.2 eV. Each energy had a search for lower electronic states. rev-vdW-DF2's also tested for a magnet, and the other methods have spin only where it found one. Wavenumbers are with the slab held still, so by the reduced mass the stretch of a bond to one of its atoms is too low, by up to about half where that atom is much the lighter. Reactants and products are each at their lowest found, and apart, from runs that aren't among those timed here. For a metal complex that any cycle doses, a whole silane, H2, O2, O3 and N2O, that is only among the forms in which it lands from the gas. Atoms count as bonded within 1.22 times the sum of their covalent radii plus 0.1 Å, and hollows of different stacking aren't told apart.", "search": "The learned potential PET-MAD began 18 scans and 40 guesses with the bonds half made, and refined the lowest, which it also tried at 24 other places. Another learned potential climbed from 32 copies of the lowest tops. A second search began from a low pose of MoH2Cp2* that DFT had relaxed. DFT tried 5 of the lowest paths, and a lower one may exist. Moves between sites and conformers are taken to be faster than the step. One calculator jumped between all these structures, which is the likely cause of any warning on its trajectory's energy.", "known_errors": ["Against 15 barriers of small molecules on Ru, Rh, Ir and NiAl, derived from measurements (three are those of functionals that match molecular beams, one of them RPBE), the mean absolute error was 0.41 eV (46% of the mean size) in rev-vdW-DF2, 0.50 (55%) in r²SCAN+rVV10, 0.35 (39%) in optB88-vdW and 0.16 (18%) in RPBE. On average rev-vdW-DF2 put the 7 from the gas 0.56 eV (77%) too low, the 5 splittings on the surface 0.29 eV (31%) too low and the 3 recombinations 0.28 eV (22%) too high. In rev-vdW-DF2, 29 differences between them of over 0.2 eV (0.87 on average) were 58% off, and 86% had the right sign. So rev-vdW-DF2 missed our pass mark (0.2 eV and 25%, with differences under 50% off and 85% right in sign). RPBE met it. Trends between faces are barely tested. No measured case had a halogen, a precursor or a large ligand, or was on Mo or a silicide.", "In all 26 whole reactions that were checked against tabulated enthalpies (of metal halides, carbonyls and RuO₄), all four methods put the way from the gaseous precursor to the film too far uphill, by a mean 1.6 to 1.9 eV a molecule (47% to 57% of the mean size). Their spread doesn't show this error, and how it's shared among the steps is unknown.", "A random 162 steps were searched again on PET-MAD alone, about three times as hard and from another seed. In rev-vdW-DF2 its top was over 0.1 eV lower (about 14% of a typical barrier) in 24, and that much higher in 11. Only 10 of the lower ones were converged saddles that lead to the products, and those were at most 0.5 eV lower.", "As a test of the program alone, VASP made r²SCAN+rVV10 single points on the same structures for 1099 steps of smaller fragments without spin. Its barriers differed from our DFT code's by a mean 0.004 eV (0.6% of their mean size), and by at most 0.03."], "outcome": "The top is a saddle that was converged on DFT's forces, with a negative curvature along its mode. DFT relaxations from its two sides gave the structures before and after it. Those could stop at 0.05 eV/Å, so either may be a shelf and no true minimum.", "top_above_the_reactants_eV": {"rev-vdW-DF2": 1.28, "r²SCAN+rVV10": 1.25, "optB88-vdW": 1.31, "RPBE": 1.22, "range": "0.09 eV, 7% of their mean size (0.06 eV without RPBE)"}, "reaction_energy_eV": {"rev-vdW-DF2": 0.31, "r²SCAN+rVV10": 0.25, "optB88-vdW": 0.22, "RPBE": -0.04, "range": "0.35 eV, 171% of their mean size (0.09 eV without RPBE)", "signs": "differ, but only by RPBE's"}, "rates": {"about": "By transition-state theory, at kT/h over the highest in free energy of the top and the two sides, with no tunnelling, diffusion or count of equivalent paths. Where two fragments meet, a constant is per site, and is to be multiplied by both coverages. The adsorbate's atoms vibrate harmonically on a rigid slab, with imaginary modes and those under 50 cm⁻¹ raised to that, which understates the entropy of what is loosely bound.", "°C": [200, 300, 400], "forward": {"rev-vdW-DF2_zero_point_change_to_the_top_eV": -0.16, "rev-vdW-DF2_prefactor_over_the_top_at_300_°C_per_s": "4.9e+12", "log10_rate_constant_per_s": {"rev-vdW-DF2": [0.7, 2.8, 4.4], "r²SCAN+rVV10": [1.0, 3.1, 4.5], "optB88-vdW": [0.3, 2.5, 4.1], "RPBE": [1.3, 3.3, 4.7], "range": [1.0, 0.8, 0.6], "range_without_RPBE": [0.7, 0.6, 0.4]}}, "backward": {"rev-vdW-DF2_zero_point_change_to_the_top_eV": -0.18, "rev-vdW-DF2_prefactor_over_the_top_at_300_°C_per_s": "2.3e+12", "log10_rate_constant_per_s": {"rev-vdW-DF2": [4.1, 5.5, 6.5], "r²SCAN+rVV10": [3.6, 5.1, 6.2], "optB88-vdW": [2.7, 4.4, 5.6], "RPBE": [0.9, 2.9, 4.3], "range": [3.2, 2.6, 2.2], "range_without_RPBE": [1.4, 1.1, 0.9]}}}, "in_rev-vdW-DF2": {"apart": {"MoH2Cp2*": "Mo to 7 Mo; C to 2 Mo (×2); C to 1 Mo (×7); H to 1 Mo; H to 2 Mo (×2)", "O*": "O to 4 Mo", "MoH2(cyclo[CCHCHCHCH])(Cp)*": "Mo to 7 Mo; C to 1 Mo (×7); C to 2 Mo (×2); H to 2 Mo; H to 1 Mo", "OH*": "O to 2 Mo"}, "along_the_path": {"before": {"eV_against_the_top_on_the_structures_mesh": -1.09, "parting_C16–H17_Å": 1.09, "forming_H17–O24_Å": 3.27, "bonded": "Mo to 7 Mo; C to 2 Mo (×2); C to 1 Mo (×7); H to 1 Mo; H to 2 Mo (×2); O to 2 Mo"}, "top": {"eV_against_the_top_on_the_structures_mesh": 0.0, "parting_C16–H17_Å": 1.42, "forming_H17–O24_Å": 1.24, "bonded": "Mo to 7 Mo; C to 2 Mo (×3); C to 1 Mo (×6); H to 1 Mo; H to 2 Mo (×2); O to 2 Mo"}, "after": {"eV_against_the_top_on_the_structures_mesh": -0.95, "parting_C16–H17_Å": 3.32, "forming_H17–O24_Å": 0.98, "bonded": "Mo to 7 Mo; C to 2 Mo (×3); C to 1 Mo (×5); H to 1 Mo; C to 3 Mo; H to 2 Mo (×2); O to 2 Mo"}}, "at_the_top": {"bonds_to_the_slab_Å": {"Mo1–Mo(s)": [2.51, 2.69, 2.72, 2.82, 3.03, 3.05, 3.07], "C2–Mo(s)": [2.53, 2.57], "C6–Mo(s)": [2.63], "C8–Mo(s)": [2.41], "C10–Mo(s)": [2.25, 2.38], "H11–Mo(s)": [2.1], "C12–Mo(s)": [2.32], "C14–Mo(s)": [2.35], "C16–Mo(s)": [2.45], "C18–Mo(s)": [2.4, 2.67], "C20–Mo(s)": [2.33], "H22–Mo(s)": [1.98, 2.02], "H23–Mo(s)": [1.9, 1.98], "O24–Mo(s)": [2.06, 2.08]}, "own_bonds_Å": {"Mo1–C2": 2.66, "Mo1–C4": 2.23, "C2–C4": 1.46, "Mo1–C6": 2.68, "C4–C6": 1.44, "C6–C8": 1.43, "C2–C10": 1.49, "C8–C10": 1.48, "C12–C14": 1.44, "C14–C16": 1.44, "C16–C18": 1.45, "C12–C20": 1.43, "C18–C20": 1.44, "Mo1–H22": 2.01, "Mo1–H23": 2.04, "H17–O24": 1.24}, "bader_charge_e": -2.9, "bader_charges_e": {"Mo1": 0.53, "C2": -0.25, "C4": -0.2, "C6": -0.14, "C8": -0.17, "C10": -0.31, "C12": -0.2, "C14": -0.14, "C16": -0.39, "C18": -0.2, "C20": -0.13, "O24": -1.12}, "work_function_eV": {"clean": 4.27, "with_it": 3.81}, "d_band_centre_of_the_bonded_atoms_when_clean_eV": -0.16, "largest_move_of_a_slab_atom_Å": 0.33, "wavenumbers_cm-1": "1385i 91 102 110 128 151 151 154 172 184 187 242 251 285 292 321 343 373 519 552 553 568 584 650 677 697 722 741 750 774 776 794 800 825 828 840 851 871 883 910 964 971 988 1000 1006 1020 1029 1030 1067 1095 1108 1135 1146 1201 1242 1264 1276 1305 1317 1321 1345 1365 1416 2564 2873 2962 3053 3073 3092 3095 3106 3144", "structure_Å": "Mo1 0.00 0.00 0.93; C2 1.63 -1.89 1.86; H3 1.33 -2.95 2.03; C4 1.09 -0.82 2.69; H5 0.39 -0.99 3.51; C6 2.05 0.25 2.64; H7 1.99 1.16 3.23; C8 3.22 -0.17 1.93; H9 4.20 0.29 2.05; C10 3.04 -1.58 1.52; H11 3.77 -2.32 1.98; C12 -1.87 1.31 2.56; H13 -1.15 0.71 3.12; C14 -1.70 2.67 2.14; H15 -0.77 3.23 2.24; C16 -2.94 3.24 1.68; H17 -2.47 4.56 1.43; C18 -3.89 2.15 1.84; H19 -4.98 2.26 1.77; C20 -3.25 0.97 2.36; H21 -3.73 0.03 2.61; H22 -1.26 -1.55 1.13; H23 0.72 1.90 1.05; O24 -1.70 5.49 1.17; Mo(s) 0.00 -0.05 -1.57; Mo(s) 2.28 -1.39 -0.58; Mo(s) 0.04 2.56 -0.69; Mo(s) -2.23 -1.37 -0.63; Mo(s) -0.02 -2.70 0.11; Mo(s) -2.27 1.35 0.28; Mo(s) 2.28 1.22 0.21; Mo(s) 4.57 -2.65 0.06; Mo(s) -4.46 2.51 -0.73; Mo(s) -2.17 6.37 -0.66; Mo(s) -0.03 5.05 0.07"}}, "notes": ["Whatever has over nine atoms other than H is in a wider cell than the rest. Each energy is taken against its own cell's clean slab.", "Past the top further bonds part, to give MoH2(Cp)* + cyclo[CCHCHCHCH]* + OH*, so the path doesn't end at the equation's products, and any backward rate follows only from detailed balance."], "doubts": ["Some of these results are doubtful; see the notes after them."], "notes_on_the_results": {"doubts": ["MoH2Cp2* has a ring that lies on the slab, and holds its Mo by only one carbon, so it's well on the way to splitting.", "MoH2(cyclo[CCHCHCHCH])(Cp)* has a ring that lies on the slab, and holds its Mo by only one carbon, so it's well on the way to splitting."]}, "run_times": ["a search for a fragment's poses with the learned potential PET-MAD (131 atoms): 1,818 s on 16 vCPUs (Intel Xeon).", "a search for a step's saddles with the learned potential PET-MAD, 2 runs (132 atoms): 3,782 to 4,791 s each on 16 vCPUs (Intel Xeon).", "rev-vdW-DF2 search for a saddle and its ends in our DFT code, with the learned potential PET-MAD choosing the steps, 3 runs (132 atoms): 1,622 to 4,349 s each on 16 vCPUs (AMD EPYC, Intel Xeon).", "rev-vdW-DF2 relaxation of a slab in our DFT code (108 atoms): 110 s on 16 vCPUs (AMD EPYC).", "rev-vdW-DF2 single point on a slab in our DFT code, with a search for lower electronic states, 3 runs (108 to 132 atoms): 54 to 1,433 s each on 16 vCPUs (AMD EPYC, Intel Xeon).", "r²SCAN+rVV10 single point on a slab in our DFT code, with a search for lower electronic states, 2 runs (108 to 132 atoms): 330 to 666 s each on 16 vCPUs (Intel Xeon).", "optB88-vdW single point on a slab in our DFT code, with a search for lower electronic states, 2 runs (108 to 132 atoms): 64 to 283 s each on 16 vCPUs (AMD EPYC, Intel Xeon).", "RPBE single point on a slab in our DFT code, with a search for lower electronic states, 2 runs (108 to 132 atoms): 70 to 274 s each on 16 vCPUs (AMD EPYC, Intel Xeon).", "searches for saddles and their ends with a learned potential, and not DFT (132 atoms): 21 s on one shared H100.", "rev-vdW-DF2 force constants of an adsorbate by finite differences in our DFT code, 4 runs (132 atoms): 1,224 to 3,124 s each on 16 vCPUs (AMD EPYC, Intel Xeon)."]}